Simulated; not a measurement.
{"formula": "SiS2", "space_group": "P2_1/c", "property": "point defect", "of": {"defect": "Ti on Si's site", "site": ["Si", "4e", 0.3653, 0.1295, 0.0009]}, "method": {"name": "r²SCAN supercell at one k-point, searched from several starting structures in PBEsol, corrected for its size, and set against HSE06's band edges", "program": "VASP 6.6.1, with our DFT code for the band edges and the permittivity, and pydefect 0.10.1 for the correction"}, "notes": ["Where Ti has a partly filled d or f shell, its levels are less sure, since r²SCAN misplaces such a shell.", "An electron that might trap itself beside it wasn't sought. Only the nearest neighbours are listed, so longer bonds may be left out. HSE06 often makes so wide a gap too narrow, by a few tenths of an eV or, in the widest, by over 2 eV, so levels may lie further from one edge or both than is given, and one just inside the true gap may be missed. The edges' error also passes into the formation energies of charged states, and of those with a shallow or localised carrier.", "The remaining notes are on the crystal's structure and ground state.", "The gap in r²SCAN is typically 20 to 30% too narrow, by our tests."], "caution": "Some of these results are doubtful; see the notes after them.", "structure": {"cell": {"a": 7.39, "b": 7.52, "c": 15.081, "beta": 101.89}, "sites": [["Si", "4e", 0.0591, 0.1406, 0.3365], ["Si", "4e", 0.1966, 0.1294, 0.6645], ["Si", "4e", 0.3653, 0.1295, 0.0009], ["S", "4e", 0.0863, 0.611, 0.9036], ["S", "4e", 0.0894, 0.1276, 0.921], ["S", "4e", 0.2242, 0.6228, 0.2308], ["S", "4e", 0.2554, 0.1409, 0.2495], ["S", "4e", 0.4054, 0.1372, 0.5843], ["S", "4e", 0.4143, 0.6184, 0.5713]], "relaxed_in": "r²SCAN", "starting_structure": "a calculated one from the Materials Project"}, "values": {"host_band_gap_eV": 3.86, "stable_charges": [0, -1], "transition_levels": [{"charges": "0/-1", "above_valence_band_eV": 2.98, "below_conduction_band_eV": 0.88}], "formation_energy_with_fermi_level_at_valence_band_top_eV": {"0": 0.75, "-1": 3.73, "-2": 8.06}, "formation_energy_with_fermi_level_in_mid_gap_eV": 0.75, "growth_for_these_energies": {"favours_the_defect": "most", "chemical_potentials_from_elements_at_0_K_eV": {"Ti": -2.96, "Si": -0.69}, "in_equilibrium_with": ["solid TiS₂ from the Materials Project"]}, "unpaired_electrons": {"0": 0, "-1": 1}, "capture_of_a_carrier": {"charge_before": -1, "captures": "hole", "zero_phonon_line_eV": 2.98, "relaxation_energy_eV": 0.38, "mean_phonon_energy_meV": 48, "huang_rhys_factor": 8.0, "classical_barrier_to_nonradiative_capture_eV": 4.38, "emission_peak_if_radiative_eV": 2.6, "emission_width_at_300_K_eV": 0.37}}, "ground_state": {"method": "r²SCAN", "program": "our DFT code", "energy_above_hull_meV_per_atom": 18, "magnetic_order": "none"}, "notes_on_the_results": {"notes": ["Charges from +2 to −4 were calculated, in a supercell of 72 atoms whose images lie 10.5 Å apart. There, at one mean-value k-point, away from Γ, VASP relaxed 25 defect structures with PBEsol, and then, with r²SCAN, the best at each charge that the defect held. A relaxation stops, often at its first step in the second functional, once it is predicted to gain under 4 meV more in the first or 8 meV in the second, and that gain is counted. One that runs out of steps may have up to 50 meV left. The size correction (after Kumagai and Oba) uses a static permittivity of 5.5 to 6.4 by axis. Of three sites it is on the one that is lowest at a charge of 0, by 0.05 and 0.07 eV in PBEsol. Its other charges were started only there, and on another site its levels may differ.", "Aligned by the mean electrostatic potential, HSE06's valence-band top lies 0.46 eV below r²SCAN's, and its conduction-band bottom 0.20 eV above r²SCAN's, whose gap is 3.20 eV with the supercell's settings. Unless it is said below, a deep level stays put while those edges move, so its depth changes by that edge's shift.", "At a charge of 0, it has 4 S at 2.26 to 2.30 Å, where Si had 4 S at 2.14 Å. At a charge of −1, with one unpaired electron and 88% of the atoms' spin on one Ti, it has 4 S at 2.36 Å, where Si had 4 S at 2.14 Å. At a charge of +1 the defect has the localised hole. It is shared by two S, which close from 3.71 to 3.05 Å and hold 39% of its orbital each.", "At a charge of −1 the defect can capture a hole from the valence-band top, which frees 2.98 eV. The atoms then move, by 1.5 amu^½ Å in mass-weighted distance, and give 0.38 eV to phonons, so the emission peaks at 2.60 eV. Of that relaxation, 0.09 eV is the correction for the cell's size, mostly for the ions' polarisation beyond it. The motion and its forces are only those within the cell. By the forces that set off that motion, the phonons' mean energy is 48 meV, and so the Huang–Rhys factor is 8.0. That makes the band 0.32 eV wide at half its height in the cold, and 0.37 eV at 300 K. The two states' parabolas cross 4.4 eV up, which is the classical barrier to capture without light. Any error in HSE06's gap passes into these energies. Stiff modes rule the phonons' mean energy, so the Huang–Rhys factor is a lower bound. The hole is taken from its band's edge, though by this method it first traps itself in this crystal, by 0.19 eV, which would lower the zero-phonon line by as much. In our tests in GaN, this method's emission peaks were 0.15 to 0.9 eV too low.", "A hole traps itself beside it by 0.23 eV, and in the perfect crystal by 0.19 eV, so the defect hardly binds it, and the energy and levels at a charge of +1 aren't counted.", "These numbers aren't settled, and are only for information. With the Fermi level at the valence-band top, the formation energy came out at 0.52 eV at a charge of +1. A localised carrier's energy is from an orbital of the distorted cell without it, and moves with its band edge from r²SCAN to HSE06. Counted from the valence-band top, the runs put the level (+1/0) at 0.23 eV.", "With the Fermi level at the valence-band top, the formation energy is 13.03 eV at a charge of −3 and 18.36 eV at −4. By these runs those charges are never stable, and in a larger cell the defect may not keep them.", "With the Fermi level less than 0.13 eV below the conduction-band bottom its energy is below zero, so it would form until it had pushed the Fermi level back.", "The remaining notes are on the crystal's structure and ground state.", "The crystal lies 18 meV per atom above another structure of this formula, one built by analogy with a form of GeS₂, in space group P2_1/c too, whose strongest bonds, judged by their lengths, form layers.", "Another structure of this formula, a measured one (COD 1010272) in space group Ibam, whose strongest bonds, judged by their lengths, form chains, lies 16 meV per atom below the crystal."], "on_the_method": {"known_error": "This sort of defect wasn't checked systematically, but donors' levels deeper than 0.1 eV were 0.4 eV from measured ones on average, and anion vacancies' 0.6 eV; formation energies were 0.5 eV off for Schottky and Frenkel pairs, nearly all in halides, and a like calculation of neutral oxygen vacancies was 0.8 eV off."}}, "run_times": {"this_property": ["Our DFT code, r²SCAN single point (36 atoms, 12 k-points): 10 s on 4 vCPUs (AMD EPYC).", "Our DFT code, HSE06 single point with band energies (36 atoms, 9 k-points, bands at 1 k-point): 1.7 min on 32 vCPUs (AMD EPYC).", "Our DFT code, r²SCAN single point with band energies (36 atoms, 24 k-points, bands at 4 k-points): 14 s on 16 vCPUs (AMD EPYC).", "Our DFT code, r²SCAN DFPT Γ-point phonons, permittivity and Born charges with their ground state (36 atoms, 12 k-points, further k-points of its own for the field's response): 2.0 min on 16 vCPUs (AMD EPYC).", "pydefect, finite-size charge corrections, 33 runs: 2 to 6 s each on 4 vCPUs, summing to 90 s.", "Its runs, timed or not, include those on the perfect crystal, and any on an element, but not those behind its hull of competing phases."]}}